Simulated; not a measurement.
{"material": "amorphous Zn₇₉Ga₁₂In₉ oxide", "family": "amorphous oxide semiconductors", "design": {"base": "Zn", "second": "In", "second_percent": 9, "third": "Ga", "third_percent": 12, "fourth": null, "fourth_percent": 0}, "nominal_atomic_percent": {"Ga": 5.7, "In": 4.28, "O": 52.49, "Zn": 37.53}, "method": "One cell of this glass, which learned potentials quenched from the melt and DFT then relaxed. One cell's values scatter about the glass's. Springs kept the hot anions from pairing. So fast a quench leaves more disorder than a real glass has, and the composition may really crystallise or unmix. VASP then calculated the cells in r²SCAN+rVV10 at one k-point, without spin. A cell counts as relaxed if no force is over 0.15 eV/Å. A learned potential proposes how the ions follow a strain or a field, and directions in which it slides are pinned. That can leave one cell's modulus a fifth too high. The moduli are Voigt's averages, an upper bound. Neighbours are counted within 1.32 times the cation's usual distance to its three nearest anions, and their means are over the cations. The mean bond length averages each kind of bond's median. The formation energy is from the elements' crystals and molecules, whose runs had their own cutoff and k-meshes, with no correction. The electrons' responses are plain r²SCAN's. The spectrum is of independent electrons on a finer mesh, with the empty bands raised by HSE06's shift. Tauc's line is fitted where α is 30,000 to 200,000 per cm, and no gap is given where it ends well below the cells' lowest transitions. The index is at 633 nm, from ε∞ in a finite field, with that spectrum's dispersion.", "check_against_measurements": {"summary": "Against measurements on dense films and bulk glasses of oxides and oxynitrides, this method's mean error, and its root-mean-square error in a change, were: density 1% low and 5% (45 cases); Young's modulus 18% low and 21% (29 cases); index 1% high and 3% (34 cases); dielectric constant κ 3% low and 37% (76 cases); Tauc gap 13% low and 23% (31 cases, and 1 with no value). Over amorphous materials of all sorts, they were 1% high and 2% for 50 bond lengths, and 1% high and 13% for 53 coordination numbers. No formation energy or thermal conductivity was compared.", "properties": {"density": {"bar": "met", "least_change_taken_as_resolved": "12%"}, "Young's modulus": {"bar": "missed, with an error in a change of 21% (23% among films), against a bar of 11% and 64% for predicting no change", "least_change_taken_as_resolved": "26%"}, "refractive index": {"bar": "missed, with an error in a change of 4.1% among films, against a bar of 3.5% and 19% for predicting no change", "least_change_taken_as_resolved": "7%"}, "dielectric constant κ": {"bar": "missed, with an error in a change of 37% (45% among films), against a bar of 15% and 90% for predicting no change", "least_change_taken_as_resolved": "57%"}, "mean bond length": {"bar": "missed, with an error in a change of 2.7% among films, against a bar of 2% and 22% for predicting no change", "least_change_taken_as_resolved": "4%"}, "mean coordination number": {"bar": "missed, with an error in a change of 13% (15% among films), against a bar of 10% and 69% for predicting no change", "least_change_taken_as_resolved": "17%"}}}, "atoms_in_the_cell": {"Ga": 6, "In": 4, "O": 52, "Zn": 37}, "density_g_per_cm3": 5.731, "youngs_modulus_gpa": 90.824, "mean_coordination": 4.319, "mean_bond_length_angstrom": 1.99, "formation_energy_ev_per_atom": -1.637, "bulk_modulus_gpa": 106.848, "shear_modulus_gpa": 33.432, "failures": [], "structure_from_the_learned_potential": {"cubic_cell_side_angstrom": 10.663, "positions_angstrom": {"Ga": [[6.134, 1.954, 10.432], [3.468, 2.638, 9.467], [2.548, 8.619, 2.228], [8.032, 5.737, 3.973], [8.104, 0.404, 6.343], [3.876, 1.029, 1.867]], "In": [[5.585, 9.465, 7.097], [1.009, 6.516, 6.357], [0.274, 2.176, 6.089], [0.295, 9.669, 5.437]], "O": [[0.096, 3.53, 7.689], [7.041, 4.306, 3.246], [5.616, 8.268, 0.515], [1.791, 1.918, 9.909], [8.331, 4.373, 8.473], [1.678, 3.383, 5.009], [7.069, 7.182, 3.139], [10.54, 0.799, 4.499], [4.653, 7.77, 6.405], [4.415, 2.807, 2.857], [9.882, 6.54, 7.346], [6.644, 3.618, 0.485], [0.97, 9.267, 9.349], [3.837, 7.964, 3.395], [1.461, 6.189, 4.35], [3.036, 4.433, 9.978], [6.161, 2.192, 5.315], [0.01, 0.57, 1.064], [9.525, 6.151, 2.532], [5.17, 0.016, 2.658], [4.424, 4.994, 5.277], [4.37, 1.662, 0.196], [1.274, 4.173, 2.077], [1.833, 8.442, 6.278], [3.015, 9.909, 0.982], [7.548, 6.176, 5.804], [8.797, 2.077, 6.146], [0.392, 5.808, 10.022], [3.069, 7.533, 9.507], [9.236, 0.955, 9.1], [5.656, 5.968, 8.486], [9.35, 4.443, 4.74], [1.171, 0.457, 6.955], [4.223, 5.633, 2.112], [4.178, 10.517, 5.67], [9.338, 9.756, 6.895], [1.211, 9.176, 3.381], [3.522, 2.477, 7.513], [8.23, 9.319, 1.992], [7.087, 10.006, 5.164], [2.37, 5.412, 7.446], [8.053, 6.572, 10.487], [2.172, 1.474, 2.337], [7.089, 0.459, 0.114], [8.217, 1.774, 2.677], [5.573, 2.869, 8.922], [7.23, 8.621, 8.257], [9.631, 8.09, 4.749], [3.972, 10.035, 8.477], [6.688, 0.552, 7.59], [9.722, 3.425, 0.384], [1.654, 7.168, 1.475]], "Zn": [[8.932, 4.744, 6.665], [3.528, 8.745, 5.15], [8.216, 3.322, 1.615], [9.437, 2.838, 9.06], [7.994, 8.86, 3.903], [8.817, 0.455, 1.406], [2.56, 3.059, 3.33], [5.461, 3.655, 4.351], [5.628, 2.18, 7.15], [7.777, 10.365, 9.069], [0.398, 4.578, 3.861], [5.701, 6.187, 6.42], [5.424, 4.172, 1.845], [6.39, 9.834, 1.468], [2.484, 8.769, 8.075], [8.175, 2.594, 4.378], [6.545, 7.393, 9.598], [5.598, 0.522, 4.441], [5.353, 7.26, 2.226], [6.628, 4.525, 9.309], [0.205, 7.421, 3.28], [3.079, 0.629, 7.094], [1.284, 4.44, 8.873], [3.769, 5.92, 8.779], [4.116, 9.07, 10.213], [0.765, 2.465, 0.872], [1.22, 7.557, 10.25], [8.563, 7.859, 6.653], [2.577, 5.366, 1.055], [10.559, 10.529, 8.352], [3.051, 3.969, 6.317], [9.298, 5.992, 9.164], [10.345, 5.153, 1.065], [0.66, 0.364, 2.85], [1.509, 0.072, 10.544], [8.285, 7.417, 1.485], [3.413, 6.049, 3.943]]}}, "structure_relaxed_by_dft": {"cubic_cell_side_angstrom": 10.615, "positions_angstrom": {"Ga": [[6.104, 1.921, 10.352], [3.458, 2.628, 9.41], [2.53, 8.607, 2.235], [8.01, 5.715, 3.936], [8.065, 0.423, 6.362], [3.864, 1.017, 1.864]], "In": [[5.57, 9.427, 7.049], [0.991, 6.486, 6.326], [0.291, 2.188, 6.071], [0.285, 9.638, 5.406]], "O": [[0.093, 3.532, 7.658], [7.002, 4.334, 3.139], [5.608, 8.226, 0.515], [1.76, 1.929, 9.842], [8.278, 4.319, 8.432], [1.68, 3.374, 4.985], [7.03, 7.184, 3.14], [10.407, 0.838, 4.483], [4.629, 7.733, 6.385], [4.422, 2.781, 2.834], [9.825, 6.492, 7.311], [6.61, 3.582, 0.459], [0.971, 9.225, 9.303], [3.817, 7.921, 3.385], [1.453, 6.162, 4.326], [3.033, 4.419, 9.943], [6.185, 2.194, 5.294], [0.014, 0.571, 1.044], [9.47, 6.126, 2.537], [5.138, 10.588, 2.665], [4.434, 4.961, 5.234], [4.342, 1.616, 0.175], [1.271, 4.154, 2.057], [1.812, 8.405, 6.257], [3.004, 9.879, 0.98], [7.528, 6.112, 5.77], [8.766, 2.103, 6.197], [0.393, 5.777, 9.994], [3.058, 7.5, 9.514], [9.196, 0.933, 9.093], [5.635, 5.946, 8.434], [9.305, 4.356, 4.692], [1.168, 0.454, 6.896], [4.181, 5.617, 2.079], [4.166, 10.478, 5.637], [9.307, 9.716, 6.873], [1.214, 9.186, 3.412], [3.49, 2.475, 7.456], [8.245, 9.283, 1.979], [7.056, 9.961, 5.173], [2.364, 5.409, 7.414], [8.009, 6.503, 10.45], [2.157, 1.47, 2.349], [7.052, 0.42, 0.11], [8.091, 1.718, 2.654], [5.518, 2.873, 8.869], [7.212, 8.555, 8.194], [9.593, 8.039, 4.737], [3.967, 9.987, 8.435], [6.643, 0.557, 7.6], [9.651, 3.396, 0.415], [1.585, 7.17, 1.504]], "Zn": [[8.88, 4.654, 6.626], [3.499, 8.706, 5.127], [8.143, 3.335, 1.658], [9.388, 2.812, 9.041], [7.963, 8.84, 3.893], [8.771, 0.481, 1.32], [2.577, 3.063, 3.315], [5.513, 3.649, 4.299], [5.614, 2.195, 7.104], [7.755, 10.271, 9.04], [0.398, 4.551, 3.829], [5.681, 6.149, 6.378], [5.371, 4.163, 1.78], [6.385, 9.776, 1.496], [2.497, 8.703, 8.039], [8.262, 2.48, 4.357], [6.509, 7.354, 9.554], [5.59, 0.551, 4.41], [5.326, 7.231, 2.231], [6.592, 4.516, 9.284], [0.216, 7.402, 3.247], [3.069, 0.631, 7.054], [1.293, 4.419, 8.841], [3.758, 5.904, 8.746], [4.119, 9.056, 10.176], [0.771, 2.47, 0.875], [1.187, 7.536, 10.211], [8.515, 7.81, 6.629], [2.533, 5.382, 1.03], [10.524, 10.483, 8.316], [3.056, 3.972, 6.283], [9.252, 5.933, 9.113], [10.269, 5.128, 1.068], [0.613, 0.402, 2.845], [1.517, 0.083, 10.489], [8.241, 7.395, 1.472], [3.394, 6.005, 3.922]]}}, "run_times": ["melt and quench on the learned potential PET-MAD-S 1.6 (with VASP's single points, to correct its pressure), 6 runs (99 to 101 atoms): 2,374 to 4,035 s each on 16 vCPUs (AMD EPYC, Intel Xeon).", "r²SCAN+rVV10 relaxation in VASP, 6 runs (99 to 101 atoms): 654 to 2,276 s each on 16 vCPUs (AMD EPYC, Intel Xeon).", "r²SCAN response to a field in VASP, 4 runs (99 to 101 atoms): 3,728 to 8,771 s each on 16 vCPUs (AMD EPYC).", "r²SCAN+rVV10 force constants in VASP, 4 runs (99 to 101 atoms): 1,572 to 3,797 s each on 16 vCPUs (AMD EPYC).", "r²SCAN+rVV10 elastic constants in VASP, 6 runs (99 to 101 atoms): 1,996 to 4,995 s each on 16 vCPUs (AMD EPYC).", "HSE06 levels in VASP, 4 runs (99 to 101 atoms): 209 to 472 s each on 16 vCPUs (AMD EPYC, Intel Xeon).", "r²SCAN optical spectrum in VASP, 4 runs (99 to 101 atoms): 1,748 to 2,692 s each on 16 vCPUs (AMD EPYC).", "r²SCAN response to a field in VASP (again, by damped steps, as the Born charges had missed their sum rule) (99 atoms): 4,948 s on 16 vCPUs (AMD EPYC)."]}